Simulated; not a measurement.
{"material": "amorphous SiO₂/largely crystalline HfO₂ with an oxide layer of 75% Ba and 25% Ge", "family": "dipole layers between amorphous silica and largely crystalline hafnia", "design": {"dopant": "Ba", "codopant": "Ge", "share": 25}, "added_cations_1e14_per_cm2": {"Ba": 5.44, "Ge": 1.81}, "method": "Learned potentials made this structure. NEP89 quenched the two films, and PET-MAD relaxed them, and then, with every mass set to 25 u, melted the middle of the stack at 5000 K, held it at 3200 K for 4.5 ps, cooled it to 1400 K in 9 ps and then to 100 K, and relaxed it. r²SCAN at 500 eV (PAW, Γ point, dipole correction) then relaxed it for up to 12 steps, towards 0.12 eV/Å. Atoms tagged 0 stayed where the potentials put them, and those tagged 2 moved as one body. The undoped stacks' and crystalline oxides' values were calculated beforehand in the DFT code, with the same PAW files. A threshold shift is the vacuum step of a blank, which is the same stack with a layer of HfO₂, less this stack's.", "check_against_measurements": "This method missed its check: for six elements, differences between mean shifts were 0.32 V off, where 0.25 was allowed and predicting no change gives 0.44. That supports a large change's direction, and not its size. The other quantities are unchecked. No measured shift was compared for Ba. No measured shift was compared for Ge.", "limits": "There is no silicon channel, gate metal or fixed charge, and the layer was put at the interface by hand. The potentials have no explicit long-range electrostatics. PET-MAD's energies favour large dipoles more than r²SCAN's do, so it probably exaggerates differences between layers. The slab's free faces can set its gap. The melt's height is fixed by an assumed volume for each oxide, which the added thickness mostly repeats.", "note": "This is one small glass. Its step scatters from glass to glass by 0.6 to 1.2 V, depending on the layer, so only the mean of many is a prediction. A state's shares are as the DFT code divides it among the atoms, and another division would give other shares.", "zero_of_the_shifts": "The blank only adds HfO₂ to HfO₂, which should shift nothing, yet its vacuum step lies 0.26 ± 0.05 V from that of the stack with no layer, for an unknown cause. So the zero of these shifts is unsure by about that much, and those from the blank were mostly more negative than the measured ones.", "threshold_shift_of_all_cells_V": {"mean": -1.152, "standard_error": 0.093, "cells": 126, "mean_from_the_stack_with_no_layer": -0.889}, "r2SCAN": {"vacuum_step_hafnia_less_silica_eV": -0.499, "slab_gap_eV": 4.305, "highest_filled_state_shares": {"Si": 0.01, "O": 0.94, "Hf": 0.0, "Ge": 0.02, "Ba": 0.03}, "lowest_empty_state_shares": {"Si": 0.27, "O": 0.64, "Hf": 0.01, "Ge": 0.02, "Ba": 0.05}, "threshold_shift_V": -1.285, "largest_force_left_eV_per_angstrom": 0.076, "dopants": {"Ba": {"effective_coordination_number": 5.62, "oxygen_bond_angstrom": 2.726, "share_of_its_oxygens_on_Si": 0.73, "share_of_its_oxygens_on_Hf": 0.23}, "Ge": {"effective_coordination_number": 3.89, "oxygen_bond_angstrom": 1.763, "share_of_its_oxygens_on_Si": 0.5, "share_of_its_oxygens_on_Hf": 0.25}}, "Si_O_Si_bridges": 41, "oxygens_on_one_Si": 15, "O_O_bonds": 0}, "structure_from_the_learned_potentials": {"cell_angstrom": [10.5, 10.5, 30.0], "elements": "Si Si Si O O Si O Si O O O O O Si O Si O Si O O O Si O O Si O O O O O Si Si Si O Si Si O Si O O O O Si O Si O O O O O Si Si O O O Si Si O O O Si O O Si O O O O O O O O O O Hf O Hf Hf Hf O O Hf O O O O O O Hf Hf O Hf Hf O O Hf Hf O O Hf Hf Hf O O O Hf O Hf O Hf Hf O O O O O Hf O O Hf O O O O O O O O O O Hf O O O O O Hf O O Hf O O O Hf Ge O Ba O O O O Ba Ba O O O Ba Ba O O Ba Ge", "tags": "011111111000010101011101111100100011001111100111110000000001000010010111211122221121122112212122121221212111221211121122111121211211222121222221111111111111111111", "positions_angstrom": [[6.223, 4.49, 6.73], [5.21, 4.835, 9.208], [7.996, 3.435, 13.725], [2.938, 3.54, 18.818], [6.621, 9.286, 10.669], [9.274, 7.185, 11.761], [1.278, 4.654, 9.452], [9.034, 1.938, 11.08], [9.032, 8.05, 13.076], [4.187, 0.811, 6.08], [7.568, 8.087, 6.182], [6.368, 3.982, 8.258], [7.666, 4.291, 5.982], [6.636, 9.333, 17.035], [9.73, 7.758, 7.663], [4.272, 0.759, 12.307], [4.166, 2.169, 8.274], [9.745, 3.581, 17.219], [9.373, 4.705, 7.917], [7.298, 2.248, 14.703], [4.712, 9.726, 12.6], [3.947, 8.395, 12.027], [4.89, 8.663, 6.535], [9.701, 5.633, 12.026], [5.769, 2.719, 14.209], [6.127, 5.843, 9.981], [8.0, 7.193, 10.776], [4.31, 1.018, 10.633], [3.679, 10.112, 8.373], [10.27, 10.38, 7.39], [7.281, 10.321, 9.627], [9.988, 9.17, 8.404], [6.169, 7.696, 6.99], [6.127, 0.39, 8.555], [6.456, 7.535, 10.25], [2.765, 5.339, 9.438], [9.416, 6.224, 5.633], [9.2, 7.764, 6.128], [9.662, 3.184, 10.148], [3.874, 4.496, 10.407], [3.27, 7.572, 13.201], [10.176, 0.934, 11.504], [1.539, 8.166, 10.249], [8.571, 9.499, 9.081], [10.389, 3.931, 8.929], [2.392, 6.861, 9.788], [7.78, 1.197, 10.358], [8.428, 2.725, 12.362], [0.213, 7.823, 11.118], [9.718, 3.391, 18.87], [9.216, 4.729, 6.287], [3.746, 9.859, 6.753], [6.428, 7.874, 8.614], [5.076, 3.48, 6.125], [2.205, 9.547, 6.213], [0.645, 10.102, 6.057], [0.906, 2.618, 6.388], [0.977, 9.071, 9.024], [0.717, 1.18, 5.585], [3.886, 5.285, 8.237], [3.995, 2.358, 6.654], [5.842, 6.102, 6.692], [2.51, 2.918, 6.262], [4.596, 0.791, 9.036], [2.852, 1.067, 12.919], [0.59, 2.769, 8.008], [10.373, 3.712, 5.711], [2.648, 8.988, 11.125], [10.183, 8.895, 5.362], [6.96, 8.502, 15.731], [5.46, 1.664, 12.973], [5.04, 7.523, 11.222], [9.811, 4.65, 22.816], [8.03, 10.389, 17.248], [7.945, 4.712, 19.227], [6.812, 8.588, 18.525], [1.062, 0.515, 23.109], [6.311, 8.424, 24.206], [2.807, 3.177, 24.208], [6.311, 9.897, 22.817], [4.705, 8.55, 20.426], [9.815, 2.158, 20.554], [6.31, 1.925, 22.623], [1.115, 0.781, 20.906], [1.066, 8.539, 20.71], [4.559, 1.88, 24.581], [1.061, 1.885, 24.581], [4.524, 3.324, 20.846], [6.289, 2.137, 20.531], [9.81, 3.179, 24.208], [2.812, 9.9, 22.822], [9.851, 7.375, 20.473], [6.308, 3.176, 24.208], [6.265, 5.982, 18.973], [1.061, 7.133, 24.582], [9.814, 8.428, 24.21], [4.451, 10.108, 19.096], [2.811, 1.928, 22.623], [8.057, 8.532, 20.788], [4.56, 0.513, 23.108], [4.558, 5.762, 23.101], [8.166, 10.031, 19.412], [6.314, 7.174, 22.619], [2.757, 8.861, 18.889], [8.056, 1.881, 24.579], [1.031, 9.99, 19.181], [4.444, 0.787, 20.916], [2.812, 2.159, 20.475], [8.062, 7.13, 24.575], [1.06, 5.767, 23.105], [6.381, 7.385, 20.439], [1.057, 4.327, 24.635], [8.049, 3.29, 20.703], [0.719, 4.276, 17.114], [1.072, 3.334, 20.596], [4.559, 4.322, 24.629], [1.151, 4.806, 19.18], [4.58, 6.054, 20.97], [9.817, 1.93, 22.625], [2.811, 8.426, 24.208], [9.762, 2.173, 16.42], [6.21, 3.502, 18.965], [9.838, 5.968, 19.0], [8.118, 0.808, 21.039], [8.059, 4.323, 24.631], [9.564, 10.214, 14.92], [9.813, 9.9, 22.821], [8.042, 6.0, 20.906], [1.091, 6.033, 20.917], [6.31, 4.647, 22.816], [2.82, 7.468, 20.445], [0.734, 10.42, 17.106], [4.562, 7.128, 24.575], [2.809, 7.177, 22.621], [9.821, 7.179, 22.622], [1.418, 4.11, 13.05], [8.059, 5.762, 23.104], [2.845, 6.028, 19.0], [2.808, 4.65, 22.82], [8.06, 0.512, 23.108], [4.563, 9.57, 24.633], [8.059, 9.572, 24.634], [1.063, 9.576, 24.638], [4.57, 4.731, 19.413], [9.643, 0.392, 16.485], [6.338, 0.599, 19.263], [7.423, 9.934, 13.488], [4.506, 3.065, 15.076], [0.52, 6.482, 14.496], [2.829, 0.887, 18.846], [8.432, 4.532, 17.128], [1.726, 2.3, 11.109], [2.449, 2.187, 16.442], [9.821, 8.757, 18.916], [9.783, 0.789, 19.107], [9.172, 4.344, 14.34], [3.818, 5.182, 13.216], [9.054, 6.923, 16.095], [5.171, 10.024, 17.157], [6.467, 4.109, 13.525], [0.96, 9.102, 13.607], [0.109, 5.154, 13.482]]}, "structure_after_r2SCAN": {"cell_angstrom": [10.5, 10.5, 30.0], "elements": "Si Si Si O O Si O Si O O O O O Si O Si O Si O O O Si O O Si O O O O O Si Si Si O Si Si O Si O O O O Si O Si O O O O O Si Si O O O Si Si O O O Si O O Si O O O O O O O O O O Hf O Hf Hf Hf O O Hf O O O O O O Hf Hf O Hf Hf O O Hf Hf O O Hf Hf Hf O O O Hf O Hf O Hf Hf O O O O O Hf O O Hf O O O O O O O O O O Hf O O O O O Hf O O Hf O O O Hf Ge O Ba O O O O Ba Ba O O O Ba Ba O O Ba Ge", "tags": "011111111000010101011101111100100011001111100111110000000001000010010111211122221121122112212122121221212111221211121122111121211211222121222221111111111111111111", "positions_angstrom": [[6.223, 4.49, 6.73], [5.214, 4.846, 9.198], [8.214, 3.347, 13.646], [3.089, 3.574, 18.433], [6.631, 9.281, 10.648], [9.318, 7.134, 11.748], [1.29, 4.662, 9.425], [9.138, 1.839, 10.978], [9.089, 7.928, 13.107], [4.187, 0.811, 6.08], [7.568, 8.087, 6.182], [6.368, 3.982, 8.258], [7.666, 4.291, 5.982], [6.757, 9.362, 16.688], [9.73, 7.758, 7.663], [4.349, 0.802, 12.31], [4.166, 2.169, 8.274], [9.912, 3.638, 16.851], [9.373, 4.705, 7.917], [7.425, 2.271, 14.676], [4.741, 9.757, 12.571], [3.982, 8.421, 12.012], [4.89, 8.663, 6.535], [9.784, 5.579, 11.925], [5.955, 2.774, 14.086], [6.143, 5.835, 9.982], [8.021, 7.198, 10.789], [4.34, 1.032, 10.63], [3.679, 10.112, 8.373], [10.27, 10.38, 7.39], [7.282, 10.32, 9.61], [9.988, 9.17, 8.404], [6.169, 7.696, 6.99], [6.127, 0.39, 8.555], [6.479, 7.526, 10.243], [2.774, 5.347, 9.422], [9.416, 6.224, 5.633], [9.2, 7.764, 6.128], [9.662, 3.184, 10.136], [3.895, 4.479, 10.367], [3.347, 7.594, 13.198], [10.311, 0.805, 11.155], [1.553, 8.173, 10.247], [8.571, 9.499, 9.081], [10.389, 3.931, 8.929], [2.413, 6.867, 9.786], [7.785, 1.186, 10.353], [8.701, 2.467, 12.404], [0.236, 7.812, 11.111], [9.894, 3.436, 18.499], [9.216, 4.729, 6.287], [3.746, 9.859, 6.753], [6.428, 7.874, 8.614], [5.076, 3.48, 6.125], [2.205, 9.547, 6.213], [0.645, 10.102, 6.057], [0.906, 2.618, 6.388], [0.977, 9.071, 9.024], [0.717, 1.18, 5.585], [3.897, 5.32, 8.221], [3.995, 2.358, 6.654], [5.842, 6.102, 6.692], [2.51, 2.918, 6.262], [4.596, 0.791, 9.036], [2.962, 1.176, 12.964], [0.59, 2.769, 8.008], [10.373, 3.712, 5.711], [2.668, 8.993, 11.121], [10.183, 8.895, 5.362], [7.056, 8.487, 15.411], [5.596, 1.66, 12.916], [5.061, 7.532, 11.205], [9.979, 4.698, 22.421], [8.16, 10.402, 16.88], [8.099, 4.733, 18.86], [6.945, 8.621, 18.167], [1.23, 0.563, 22.714], [6.479, 8.471, 23.811], [2.975, 3.225, 23.813], [6.479, 9.945, 22.422], [4.861, 8.587, 20.039], [9.986, 2.184, 20.155], [6.478, 1.973, 22.228], [1.266, 0.818, 20.506], [1.225, 8.579, 20.309], [4.727, 1.928, 24.186], [1.229, 1.933, 24.186], [4.683, 3.362, 20.454], [6.45, 2.176, 20.139], [9.978, 3.227, 23.813], [2.98, 9.948, 22.427], [10.005, 7.407, 20.085], [6.476, 3.223, 23.813], [6.43, 6.015, 18.586], [1.229, 7.181, 24.187], [9.982, 8.476, 23.815], [4.595, 10.143, 18.723], [2.979, 1.975, 22.228], [8.211, 8.573, 20.413], [4.728, 0.561, 22.713], [4.726, 5.81, 22.706], [8.322, 10.062, 19.04], [6.482, 7.221, 22.224], [2.918, 8.885, 18.492], [8.224, 1.928, 24.184], [1.194, 10.007, 18.789], [4.596, 0.827, 20.514], [2.965, 2.198, 20.081], [8.23, 7.178, 24.18], [1.228, 5.814, 22.71], [6.537, 7.42, 20.056], [1.225, 4.375, 24.24], [8.215, 3.323, 20.323], [0.878, 4.337, 16.733], [1.235, 3.374, 20.216], [4.727, 4.369, 24.234], [1.324, 4.84, 18.797], [4.744, 6.094, 20.572], [9.985, 1.977, 22.229], [2.979, 8.474, 23.813], [9.983, 2.204, 16.106], [6.372, 3.526, 18.579], [10.001, 6.012, 18.607], [8.298, 0.85, 20.639], [8.227, 4.371, 24.235], [9.66, 10.4, 14.542], [9.981, 9.948, 22.426], [8.211, 6.042, 20.513], [1.258, 6.076, 20.521], [6.478, 4.695, 22.421], [2.985, 7.5, 20.051], [0.859, 10.351, 16.689], [4.73, 7.176, 24.18], [2.977, 7.225, 22.226], [9.989, 7.227, 22.227], [1.601, 4.134, 12.88], [8.227, 5.81, 22.708], [3.012, 6.069, 18.608], [2.976, 4.697, 22.424], [8.228, 0.56, 22.713], [4.731, 9.618, 24.238], [8.227, 9.62, 24.239], [1.231, 9.623, 24.243], [4.731, 4.76, 19.022], [9.772, 0.441, 16.154], [6.497, 0.628, 18.89], [7.52, 9.938, 13.272], [4.692, 3.235, 14.899], [0.682, 6.461, 14.35], [2.961, 0.914, 18.448], [8.569, 4.547, 16.777], [1.807, 2.278, 11.038], [2.559, 2.206, 16.032], [9.962, 8.78, 18.528], [9.944, 0.821, 18.679], [9.406, 4.259, 14.219], [4.013, 5.24, 13.125], [9.168, 6.979, 15.904], [5.307, 10.08, 16.784], [6.732, 4.063, 13.306], [1.07, 9.004, 13.632], [0.272, 5.133, 13.347]]}, "run_times": ["melt and quench of 2 cells with the learned potential PET-MAD, 64 runs (162 atoms): 2,371 to 5,927 s each on 4 vCPUs (AMD EPYC, Intel Xeon).", "r²SCAN relaxation, 126 runs (162 atoms): 121 to 983 s each on 16 vCPUs (AMD EPYC, Intel Xeon).", "HSE06 single point, 4 runs (162 atoms): 377 to 1,024 s each on 16 vCPUs (AMD EPYC, Intel Xeon).", "r²SCAN relaxation (162 atoms): 635 s on 16 vCPUs (AMD EPYC)."]}